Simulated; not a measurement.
{"material": "amorphous La₄₄Ca₃₀Ti₂₆", "nominal_atomic_percent": {"Ca": 30.0, "La": 44.0, "Ti": 26.0}, "how_its_cells_were_made": "The learned potential PET-MAD-S 1.6 cooled 6 melts of about 100 atoms (starting temperature 1600 to 1800 K) at 17 to 20 K/ps, with its pressure corrected to DFT's, to 45% of their starting temperature, and then to 300 K in a few ps. VASP, in r²SCAN at one k-point, without spin, then relaxed each glass's atoms and volume at 0 K. So fast a quench leaves more disorder than a real glass has, and the composition may really crystallise or unmix.", "caution": "Some of these results are doubtful; see the notes after them.", "cell": "Number 1 of 6. One cell's values scatter about the glass's.", "atoms_in_the_cell": {"Ca": 30, "La": 44, "Ti": 26}, "structure": {"method": "A learned potential's quench, relaxed in r²SCAN by VASP.", "cubic_cell_side_angstrom": 14.99, "positions_angstrom": {"Ca": [[0.96, 2.61, 6.95], [7.8, 5.52, 0.11], [2.33, 0.6, 10.02], [6.31, 0.15, 4.13], [14.64, 10.76, 5.4], [14.32, 13.09, 2.59], [14.18, 13.68, 13.83], [7.74, 11.97, 2.68], [10.23, 7.19, 12.68], [4.03, 3.64, 12.4], [13.68, 1.77, 10.07], [14.56, 13.98, 7.63], [2.48, 11.82, 7.52], [10.78, 6.96, 2.37], [8.7, 9.16, 0.68], [12.06, 13.03, 10.67], [4.93, 9.66, 0.9], [13.14, 6.72, 10.65], [11.25, 10.92, 3.38], [8.95, 9.32, 5.61], [7.91, 2.57, 12.88], [4.03, 13.21, 1.89], [1.96, 14.45, 4.6], [10.93, 12.4, 0.08], [11.92, 3.92, 7.19], [9.8, 6.73, 8.49], [8.82, 5.6, 5.18], [5.18, 1.35, 14.98], [13.15, 9.95, 12.78], [1.12, 4.66, 10.52]], "La": [[14.25, 3.17, 1.08], [1.41, 11.01, 14.99], [2.25, 8.19, 6.38], [10.72, 3.69, 10.88], [11.06, 4.04, 14.6], [8.15, 12.94, 6.19], [1.47, 7.63, 12.98], [0.96, 12.12, 10.92], [9.16, 14.18, 12.38], [10.71, 3.2, 3.0], [14.78, 6.45, 7.32], [10.85, 0.18, 7.96], [6.53, 12.59, 14.16], [6.46, 8.35, 12.78], [13.36, 1.35, 4.74], [5.19, 11.13, 5.46], [2.5, 10.15, 3.37], [13.76, 6.53, 14.99], [4.14, 6.06, 0.07], [4.39, 0.05, 7.13], [10.51, 14.59, 4.11], [7.36, 5.5, 10.81], [2.96, 13.93, 13.34], [12.34, 0.66, 1.37], [0.81, 1.86, 13.24], [6.33, 7.45, 3.3], [13.6, 5.1, 4.03], [8.75, 0.58, 1.08], [12.52, 7.87, 5.63], [6.61, 3.49, 2.91], [13.99, 9.24, 1.78], [11.6, 1.22, 12.99], [4.35, 6.81, 10.27], [8.85, 2.27, 5.72], [3.92, 10.38, 12.42], [8.92, 10.61, 12.34], [11.44, 12.13, 6.86], [3.75, 4.8, 7.81], [5.93, 14.66, 11.26], [10.13, 10.16, 9.42], [5.84, 8.06, 7.14], [5.79, 2.52, 9.51], [13.54, 9.84, 8.69], [1.55, 8.95, 9.78]], "Ti": [[7.58, 0.45, 7.95], [3.66, 4.28, 2.85], [1.93, 8.06, 1.26], [8.63, 3.15, 8.49], [8.58, 13.13, 9.35], [3.85, 2.78, 5.0], [3.94, 12.6, 10.29], [1.5, 2.57, 3.34], [2.4, 2.97, 0.75], [7.17, 8.79, 10.01], [4.78, 10.08, 9.31], [13.71, 4.07, 12.84], [0.67, 7.51, 3.79], [7.2, 10.73, 8.21], [1.2, 4.76, 14.11], [5.96, 12.98, 8.52], [8.98, 0.94, 10.16], [6.83, 5.09, 7.66], [5.06, 5.24, 5.2], [1.47, 0.55, 1.23], [6.5, 11.55, 10.76], [3.28, 7.04, 3.49], [2.0, 5.08, 4.78], [6.1, 2.9, 6.47], [3.66, 1.42, 2.7], [1.41, 5.49, 2.01]]}}, "density": {"method": "The volume that VASP's r²SCAN gave after the learned potential's quench.", "known_error": "Against 31 measured amorphous metals it was 3% high on average, and its root-mean-square error in a change was 9%.", "g_per_cm3": 4.22}, "resistivity": {"method": "Calculated by the Kubo–Greenwood formula, in r²SCAN without spin, by our plane-wave PAW DFT code, at 500 eV on a shifted 3×3×3 mesh. The formula's delta function is broadened to a half-width of 0.1 eV at 1/e of its height. The conductivity is averaged over the axes. The structure is VASP's relaxed one, with no thermal motion, so the temperature enters only by the Fermi function. Spin–orbit coupling, localisation beyond the cell, and a real sample's impurities, voids and surfaces are left out.", "known_error": "It narrowly missed our bar on 93 measured amorphous metals with under 40% of Mn, Fe and Co. It was about 10% low on average, and the root-mean-square error of the logarithm was 26% (32% among films), against 53% for one constant. By a split made afterwards, the 71 that are based on transition metals give 21% against 28%, with 83% of clearly different pairs in the right order, where our bar is 85%. All ten that measure over 300 µΩ cm came out at 0.4 to 0.7 of that. Only one of the 93 held nitrogen, and none was a boride or phosphide of an early transition metal.", "at_300_k_microohm_cm": 192.0, "at_other_broadenings_microohm_cm": {"0.05 eV": 196.0, "0.2 eV": 181.0, "0.4 eV": 172.0}, "notes_on_the_results": {"cautions": ["Among the checked alloys that were calculated at 100 to 200 µΩ cm, one constant did as well as this method (22%), so a small difference from another such alloy may not be real."]}}, "density_of_states": {"method": "Our sums over the same levels, in r²SCAN without spin, by our plane-wave PAW DFT code, each broadened by exp(−x²/s²) with s = 0.15 eV, and counting both spins.", "known_error": "It wasn't checked against measurements. A measured Sommerfeld coefficient is larger than the bare one, by the electrons' coupling to vibrations and spins.", "at_the_fermi_level_per_ev_and_atom": 1.3}, "notes_on_the_results": {"caution": ["Some or all of this alloy's cells have partly unmixed, into domains about as wide as a cell. So the values can depend on the cell's size, and needn't be a uniform glass's."]}, "run_times": ["r²SCAN ground state and Kubo–Greenwood sums in our DFT code (100 atoms): 504 s on 60 vCPUs (Intel Xeon)."]}